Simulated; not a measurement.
{"formula": "Sr2Pd2Pt", "space_group": "C2/c", "property": "relaxed structure and formation energy", "method": {"name": "r²SCAN", "program": "our DFT code", "known_error": "On alloys and other crystals with few anions or none in our tests, it missed measured formation enthalpies by 0.05 eV per atom and volumes by 1.5% on average. Its competing phases and elements may have used any of our builds. Put on one zero, their energies agreed within 0.13 meV per atom in nine of ten, but about one magnetic run in fifty ended in another state."}, "notes": ["A learned potential took the relaxation's first steps, and DFT finished it. No distortion of lower symmetry was looked for, except any that an order of spins or orbitals brings, so the crystal may be unstable against one.", "The values with spin–orbit coupling rest on a further run, with no atom moved. All the others leave it out. In our tests on six compounds, our DFT code and VASP differed by 0.01 eV per atom on average in the coupling's effect on the formation energy.", "The hull is built from a list of measured and predicted phases of these elements, in the same method. Most of those were relaxed by a learned potential and then loosely by DFT, which in a few left the potential's cell as it was.", "In our tests the cohesive energies of 22 transition metals missed by 0.4 eV per atom on average, and a compound carries its elements' errors in proportion.", "The states at the Fermi level are averaged over about 0.1 eV.", "The formation energy is relative to fcc Sr (ferromagnetic in r²SCAN, unlike the real metal; the moments lower that metal by about 8 meV per Sr atom), fcc Pd (ferromagnetic in r²SCAN, unlike the real metal; the moments lower that metal by about 10 meV per Pd atom) and fcc Pt."], "values": {"formation_energy_eV_per_atom": -0.692, "energy_above_hull_meV_per_atom": 65, "cohesive_energy_eV_per_atom": 4.19, "band_gap_eV": 0.0, "states_at_fermi_level_per_eV_per_atom": 0.31, "unenhanced_sommerfeld_coefficient_mJ_per_K2_per_mol_of_atoms": 0.73, "density_g_per_cm3": 8.41, "volume_Å3_per_atom": 23.03, "magnetic_order": "none", "formation_energy_with_spin_orbit_eV_per_atom": -0.673, "band_gap_with_spin_orbit_eV": 0.0, "states_at_fermi_level_with_spin_orbit_per_eV_per_atom": 0.31, "dimensions_of_bonding": 3, "is_polar": false, "nearest_neighbours_Å": {"Pd–Pt": 2.69, "Sr–Pd": 3.03}, "neighbours": {"Sr": "6 Pd at 3.03 to 3.33 Å, 4 Pt at 3.28 to 3.61 Å and 5 Sr at 3.63 to 3.82 Å", "Pd": "2 Pt at 2.69 and 2.75 Å, 2 Pd at 2.77 and 2.85 Å and 6 Sr at 3.03 to 3.33 Å", "Pt": "4 Pd (2 at 2.69 and 2 at 2.75 Å) and 8 Sr at 3.28 to 3.61 Å [distorted icosahedron]"}, "lowest_mixture_of_other_formulas": [{"formula": "SrPd2", "space_group": "Fd-3m", "share_of_atoms": 0.6, "formation_energy_eV_per_atom": -0.661, "structure_is_from": "the Materials Project"}, {"formula": "SrPt", "space_group": "P6_3/mmc", "share_of_atoms": 0.4, "formation_energy_eV_per_atom": -0.902, "structure_is_by_analogy": true}], "energy_above_that_mixture_meV_per_atom": 65}, "structure": {"cell": {"a": 9.655, "b": 5.755, "c": 8.528, "beta": 103.65}, "sites": [["Sr", "8f", 0.1509, 0.1343, 0.1532], ["Pd", "8f", 0.1268, 0.3731, 0.5014], ["Pt", "4e", 0, 0.6588, 0.25]], "relaxed_in": "r²SCAN", "before_relaxation": {"source": "a calculated one from the Alexandria database", "space_group": "C2/c", "cell": {"a": 9.776, "b": 5.803, "c": 8.568, "beta": 103.75}, "sites": [["Sr", "8f", 0.151, 0.1342, 0.1533], ["Pd", "8f", 0.1271, 0.3731, 0.5006], ["Pt", "4e", 0, 0.6618, 0.25]]}}, "notes_on_the_results": {"notes": ["Another structure of this formula, one from Alexandria in space group Immm, lies 27 meV per atom below the crystal. That structure has a formation energy of −0.719 eV per atom and 23.1 Å³ per atom, and is listed with 5 atoms in its primitive cell. On its own mesh of k-points, that structure's gap is zero in r²SCAN.", "No lower state came from starting with parallel or opposed spins."]}, "run_times": {"relaxation_and_ground_state": ["The learned potential PET-MAD, first guess at the structure, which DFT may not use (10 atoms): 14 s on 4 vCPUs (Intel Xeon).", "Our DFT code, r²SCAN single point, 3 runs (10 atoms): from 14 s to 16 s (both of those: 144 k-points, light settings) on 4 vCPUs (Intel Xeon), summing to 46 s.", "Our DFT code, r²SCAN single point, 9 runs: from 5 s (10 atoms, 144 k-points, spin-polarised, light settings) to 18 s (20 atoms, 72 k-points, spin-polarised, light settings) on 16 vCPUs, summing to 1.7 min.", "Our DFT code, r²SCAN relaxation (10 atoms, 192 k-points, 4 steps): 10 s on 16 vCPUs (AMD EPYC).", "Our DFT code, r²SCAN single point with band energies (10 atoms, 196 k-points, bands at 280 k-points): 9 s on 16 vCPUs (AMD EPYC).", "Our DFT code, r²SCAN single point with density of states (10 atoms, 75 k-points, 600-point k-mesh for the density of states): 11 s on 16 vCPUs (AMD EPYC).", "Our DFT code, r²SCAN+SOC single point with density of states (10 atoms, 75 k-points, 600-point k-mesh for the density of states): 41 s on 16 vCPUs (Intel Xeon).", "Together these used 50 vCPU-minutes."]}}